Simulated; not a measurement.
{"formula": "RhSnSbO6", "space_group": "P4_2nm", "property": "Seebeck coefficient against doping and temperature", "of": {"carriers": "holes"}, "method": {"name": "Boltzmann equation at a constant relaxation time, on r²SCAN's bands with spin–orbit coupling", "program": "The DFT code and BoltzTraP2 26.3.1", "known_error": "In our only tests with gaps over 1 eV in r²SCAN, on three oxides and TiCoSb, whose gaps reach 2.2 eV, it fell short of all 14 measured coefficients, typically by a third. Our checks add no k-points between the lines that a note describes, so a value can occasionally be off by several times what they show, above all where many bands cross near an edge, as in a supercell."}, "notes": ["Each mass is that of one parabolic band with as many holes and the same conductivity or Seebeck coefficient. Those are of the holes alone, and count the undoped crystal's own among them.", "The values without an axis are for grains of all orientations side by side.", "While one sign of carrier conducts, the coefficient depends on how the relaxation time changes with energy, and not on its length. The second set of values has scattering in proportion to the density of states, which in doped crystals missed measurements by more, nearly always falling short, and sometimes had the wrong sign.", "Doping only moves the Fermi level in the static crystal's bands, which is crude at 10²¹ per cm³. Phonon drag and polarons are left out, and whether the crystal can be so doped or so heated isn't calculated.", "The remaining notes are on the crystal's structure and ground state.", "In our tests on compounds of Rh, Ir, Pd, Pt or Au with oxygen or a halogen, the gap in r²SCAN was typically 30 to 50% narrower than HSE06's, which may itself be too wide."], "caution": "Some of these results are doubtful; see the notes after them.", "values": {"net_doping_per_cm3": [1e+18, 1e+19, 1e+20, 1e+21], "seebeck_coefficient_microvolt_per_K": {"300 K": [794, 596, 398, 203], "600 K": [844, 645, 447, 248], "900 K": [322, 660, 469, 270]}, "seebeck_coefficient_with_scattering_by_density_of_states_microvolt_per_K": {"300 K": [748, 549, 352, 166], "600 K": [828, 632, 434, 239], "900 K": [-747, 463, 475, 280]}, "seebeck_coefficient_by_axis_microvolt_per_K": {"a": {"300 K": [795, 597, 399, 202], "600 K": [840, 642, 443, 243], "900 K": [361, 657, 465, 266]}, "c": {"300 K": [782, 584, 388, 212], "600 K": [879, 680, 482, 287], "900 K": [null, 684, 500, 301]}}, "conductivity_over_relaxation_time_1e18_per_ohm_m_s": {"300 K": [0.0033, 0.033, 0.33, 3.2], "600 K": [0.0026, 0.026, 0.26, 2.5], "900 K": [0.003, 0.021, 0.21, 2.0]}, "conductivity_over_relaxation_time_by_axis_1e18_per_ohm_m_s": {"a": {"300 K": [0.0045, 0.045, 0.45, 4.5], "600 K": [0.0035, 0.035, 0.35, 3.4], "900 K": [0.0039, 0.028, 0.28, 2.7]}, "c": {"300 K": [0.00084, 0.0084, 0.082, 0.74], "600 K": [0.00076, 0.0076, 0.075, 0.75], "900 K": [0.0013, 0.0072, 0.072, 0.71]}}, "undoped_seebeck_coefficient_microvolt_per_K": {"900 K": -721}, "undoped_seebeck_coefficient_with_scattering_by_density_of_states_microvolt_per_K": {"900 K": -698}, "undoped_seebeck_coefficient_by_axis_microvolt_per_K": {"a": {"900 K": -722}, "c": {"900 K": -719}}, "undoped_conductivity_over_relaxation_time_1e18_per_ohm_m_s": {"900 K": 0.0066}, "undoped_conductivity_over_relaxation_time_by_axis_1e18_per_ohm_m_s": {"a": {"900 K": 0.0078}, "c": {"900 K": 0.0042}}, "undoped_carriers_of_each_sign_per_cm3": {"900 K": 1.5e+17}, "fermi_level_below_the_valence_band_top_eV": {"300 K": [-0.18, -0.12, -0.06, 0.01], "600 K": [-0.41, -0.29, -0.17, -0.04], "900 K": [-0.65, -0.47, -0.29, -0.11]}, "conductivity_mass_in_electron_masses": {"300 K": [8.5, 8.5, 8.6, 8.8], "600 K": [11, 11, 11, 11], "900 K": [13, 13, 13, 14]}, "seebeck_mass_in_electron_masses": {"300 K": [10, 10, 10, 9.9], "600 K": [7.5, 7.5, 7.5, 7.2], "900 K": [6.0, 6.0, 6.0, 5.7]}, "highest_power_factor_over_relaxation_time_1e10_W_per_m_K2_s": {"300 K": 13, "600 K": 15, "900 K": 15}, "doping_at_that_power_factor_per_cm3": {"300 K": 1e+21, "600 K": 1e+21, "900 K": 1e+21}, "seebeck_coefficient_at_that_power_factor_microvolt_per_K": {"300 K": 203, "600 K": 248, "900 K": 270}, "gap_of_these_bands_eV": 1.31}, "structure": {"cell": {"a": 4.673, "c": 9.451}, "sites": [["Rh", "2a", 0, 0, 0], ["Sn", "2a", 0, 0, 0.3331], ["Sb", "2a", 0, 0, 0.6657], ["O", "4c", 0.1891, 0.1891, 0.8299], ["O", "4c", 0.193, 0.193, 0.5037], ["O", "4c", 0.1972, 0.1972, 0.1659]], "relaxed_in": "r²SCAN", "starting_structure": "a calculated one from the Alexandria database"}, "ground_state": {"method": "r²SCAN", "program": "dft", "energy_above_hull_meV_per_atom": 2, "magnetic_order": "none"}, "notes_on_the_results": {"notes": ["The undoped crystal's own electrons and holes change the coefficient by 10 μV/K or more up to 10¹⁸ per cm³ at 900 K, and the second set's often at heavier doping and lower temperature too. Those values hang on the gap, and on giving electrons and holes the same relaxation time. r²SCAN usually makes a gap too narrow. HSE06 gives these bands a gap of 2.65 eV.", "The holes are so heavy that they may hop rather than move in bands, which the calculation assumes.", "The bands have a gap of 1.31 eV, against a gap of 1.30 eV without spin–orbit coupling.", "Within 0.3 eV of their top, the valence bands have maxima at A (one valley), at M (one valley, 0.02 eV lower), at Γ (one valley, in one spin–orbit branch, 0.07 eV lower), at Z (one valley, 0.10 eV lower) and further off at other points. Valleys with a barrier of under 15 meV between them count as one. Where the coupling parts the spins, a valley that is named for a point may lie beside it. Where two bands cross, the interpolation can make the crossing look like a valley.", "The sums count the calculated bands' states within 1.2 eV of the band edges, with BoltzTraP2's limit on the Fermi function's argument (fd._FD_XMAX) set to 60. For the second set, our script finds the mean squared velocity at each energy in bins of 0.005 meV, on up to eight randomly shifted k-meshes.", "BoltzTraP2 interpolated the bands from 308 k-points that symmetry leaves distinct, and misses further points near the edges by about 1 meV. The crystal's lattice planes lie up to 9.5 Å apart, so each k-point near a band edge was put on a line of 12 across the zone, at right angles to those planes. As a check, the sums were repeated with lines of half as many, and with a Fourier series that is smoother from one line to the next, each time with other random shifts. That changes the given tables of Seebeck coefficients and conductivities by 2% or less, with a coefficient's size taken as at least 86 μV/K and at most 500. Any that it changes by over 5%, or doesn't give, is null, as is an axis's coefficient wherever its conductivity is. So is any mass or power factor that rests on one, or itself changes by over 10%, or whose best doping isn't settled.", "The undoped values hang on the gap, and the coefficient above all on the assumption that electrons and holes have the same relaxation time. At 300 and 600 K so few carriers cross the gap that they aren't given.", "The highest power factor is sought among the dopings of 10¹⁷ to 10²¹ per cm³ that give the coefficient the carriers' own sign, and leave the Fermi level within 0.5 eV of the gap. At 300, 600 and 900 K it is still rising at one of those limits."]}, "run_times": {"this_property": ["r²SCAN+SOC single point with band energies, 3 runs (18 atoms, 75 k-points): from 20 s (bands at 27 k-points) to 39 s (bands at 30 k-points) on 16 vCPUs, summing to 84 s.", "r²SCAN+SOC single point with band energies (18 atoms, 75 k-points, bands at 209 k-points): 3.0 min on 16 vCPUs (Intel Xeon).", "BoltzTraP2, band interpolation and Boltzmann transport, 3 runs (18 atoms, 22 bands): from 30 s to 32 s (both of those: 308 irreducible k-points) on 4 vCPUs (AMD EPYC), summing to 94 s.", "BoltzTraP2, band interpolation and search for valleys (18 atoms, 22 bands, 105 irreducible k-points): 4 s on 4 vCPUs (AMD EPYC).", "Together these used 77 vCPU-minutes."]}}